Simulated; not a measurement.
{"formula": "La6CoIr2", "space_group": "P2_1/c", "property": "orbital make-up of the electronic states", "method": {"name": "r²SCAN, with Löwdin's projections of the states", "program": "our DFT code", "known_error": "In our tests on 61 crystals, our DFT code and VASP agreed within 0.05 eV on a centre and 1 point on a share nine times in ten, but another choice of orbitals often changes a share by 10 to 60% of itself, and typically moves a centre by 0.1 eV, or by 0.3 for an early metal's d and 0.7 for a metal's p."}, "notes": ["Our DFT code projects the states on free atoms' orbitals, made orthogonal by Löwdin's method, and our own script averages over energy, so counts and shares are approximate.", "A shell's centre is the mean energy of the middle 80% of its filled states, over all its element's atoms, and its marks are the means around their 10% and 90% points. Its count includes its share of the bonds, so a formally empty shell has one too.", "Energies are from the Fermi level, and states are counted down to −12 eV, or −17 for La 5d. A shell may have gaps between its marks, so its centre is a mean and needn't be a level. Weight in a distant band can pull a mark far out, and the centre too.", "Densities of states are of both spins, and are converged to about 5%, except beside narrow peaks and in dips. Those at the Fermi level are averaged over about 0.1 eV, so beside a steep edge they take in its tail.", "The rest of the states lies in shells that aren't named, such as most elements' outer s, or in no orbital, as between the atoms. Most metals' empty p shells aren't projected on, so their neighbours' counts and shares take in part of that weight.", "The d shell of La is wide enough to take in part of the neighbours' states, so its weight in the filled states and at the Fermi level can be too high.", "The f shell of La is empty in the free atom, so its count is mixed in from other states, and its weight in the filled states and at the Fermi level depends much on the projection.", "These states are calculated without spin–orbit coupling, which would split Ir 5d.", "The remaining notes are on the crystal's structure and ground state.", "r²SCAN puts the magnetic metals Cr, Fe and Co too low in energy beside many of their compounds, so one that has been made can seem unstable, most of all where that element is among its competing phases."], "values": {"filled_shells": {"La 5d": {"electrons_per_atom": 2.2, "centre_eV": -1.85, "lower_mark_eV": -3.4, "upper_mark_eV": -0.3}, "La 4f": {"electrons_per_atom": 0.2, "centre_eV": -1.83, "lower_mark_eV": -3.0, "upper_mark_eV": -0.3}, "Co 3d": {"electrons_per_atom": 8.0, "centre_eV": -1.71, "lower_mark_eV": -2.1, "upper_mark_eV": -1.3}, "Ir 5d": {"electrons_per_atom": 8.0, "centre_eV": -2.64, "lower_mark_eV": -3.2, "upper_mark_eV": -1.9}}, "states_at_the_fermi_level_per_eV_per_atom": 1.04, "mean_states_per_eV_per_atom_in_ranges_from_the_fermi_level": {"−1.5 to 0 eV": 0.69, "−0.3 to 0 eV": 0.8, "0 to 0.3 eV": 1.04, "0 to 1.5 eV": 1.25}, "shares_at_the_fermi_level_percent": {"La 5d": 69, "La 4f": 6, "Ir 5d": 4, "Co 3d": 4, "the rest": 16}, "states_at_the_fermi_level_per_eV_per_atom_of_its_element": {"La 5d": 1.08, "La 4f": 0.096, "Co 3d": 0.38, "Ir 5d": 0.2}}, "structure": {"cell": {"a": 6.93, "b": 7.418, "c": 12.223, "beta": 120.64}, "sites": [["La", "4e", 0.074, 0.0684, 0.2416], ["La", "4e", 0.2721, 0.686, 0.0895], ["La", "4e", 0.3704, 0.1734, 0.0604], ["Co", "2a", 0, 0, 0], ["Ir", "4e", 0.3227, 0.106, 0.7813]], "relaxed_in": "r²SCAN", "starting_structure": "a calculated one from the Alexandria database"}, "ground_state": {"method": "r²SCAN", "program": "our DFT code", "energy_above_hull_meV_per_atom": 56, "magnetic_order": "none"}, "notes_on_the_results": {"notes": ["Within 1.5 eV of the Fermi level the density of states, per eV and atom and averaged over about 0.1 eV, is highest (1.78) at the upper end of that range. Within 1.5 eV of the Fermi level it is lowest (0.49) at −1.35 eV."]}, "run_times": {"this_property": ["Our DFT code, r²SCAN single point with density of states (18 atoms, 100 k-points, 630-point k-mesh for the density of states): 3.7 min on 16 vCPUs (Intel Xeon)."]}}